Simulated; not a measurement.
{"formula": "Ba2Mg4Sn3Sb", "space_group": "P-4m2", "property": "electric field gradients and quadrupole couplings", "method": {"name": "r²SCAN", "program": "dft", "known_error": "In our tests on 74 crystals, 83 quadrupole couplings of various elements lay typically 10% from the measured ones, and within 25% four times in five, though small ones can be far off."}, "notes": ["The gradients are for atoms at rest. Vzz is the tensor's principal value of largest size. A coupling is the size of eQVzz/h, for the isotope's tabulated quadrupole moment Q (Stone, IAEA, INDC(NDS)-0833, 2021). A site's number counts its element's sites in the structure's order.", "Spin–orbit coupling is left out, which can move the gradients at and beside Sn and Sb. In our tests it moved some heavy elements' by next to nothing, and Bi's in Bi₂Se₃ by over half."], "structure": {"cell": {"a": 4.973, "c": 11.91}, "sites": [["Ba", "2g", 0, 0.5, 0.2531], ["Mg", "1a", 0, 0, 0], ["Mg", "1b", 0.5, 0.5, 0], ["Mg", "2g", 0, 0.5, 0.6301], ["Sn", "1c", 0.5, 0.5, 0.5], ["Sn", "2g", 0, 0.5, 0.865], ["Sb", "1d", 0, 0, 0.5]], "relaxed_in": "r²SCAN", "starting_structure": "a calculated one from the Alexandria database"}, "values": {"sites": {"Ba": {"Vzz_1e21_V_per_m2": 3.53, "asymmetry": 0.52, "isotope": "137Ba", "quadrupole_coupling_size_MHz": 20.1, "highest_NQR_line_MHz": 10.5}, "Mg1": {"Vzz_1e21_V_per_m2": -0.13, "asymmetry": 0.0, "isotope": "25Mg", "quadrupole_coupling_size_MHz": 0.616, "highest_NQR_line_MHz": 0.185}, "Mg2": {"Vzz_1e21_V_per_m2": -0.16, "asymmetry": 0.0, "isotope": "25Mg", "quadrupole_coupling_size_MHz": 0.761, "highest_NQR_line_MHz": 0.228}, "Mg3": {"Vzz_1e21_V_per_m2": -1.11, "asymmetry": 0.66, "isotope": "25Mg", "quadrupole_coupling_size_MHz": 5.33, "highest_NQR_line_MHz": 1.49}, "Sn1": {"Vzz_1e21_V_per_m2": -26.3, "asymmetry": 0.0}, "Sn2": {"Vzz_1e21_V_per_m2": 0.73, "asymmetry": 0.18}, "Sb": {"Vzz_1e21_V_per_m2": -22.7, "asymmetry": 0.0, "Vzz_axis": "along c", "isotope": "121Sb", "quadrupole_coupling_size_MHz": 298, "highest_NQR_line_MHz": 89.4}}}, "ground_state": {"method": "r²SCAN", "program": "dft", "energy_above_hull_meV_per_atom": 67, "magnetic_order": "none"}, "notes_on_the_results": {"notes": ["By Löwdin's projections, Sb's p orbital along the axis of Vzz holds 1.51 electrons, and the two across it 1.24 each on average. These counts move charge from anions to cations, so they compare only between sites with like neighbours, and to about 0.03 electron. In our tests such counts followed large changes of a gradient, but not always those of about 10%.", "At Ba, Mg1, Mg2, Mg3, Sn1 and Sn2, a coarser mesh of k-points may change the gradient by up to a quarter, or by 0.04 × 10²¹ V/m² where it is small."]}, "run_times": {"this_property": ["r²SCAN single point with electric field gradients, 2 runs (10 atoms): 14 s (648 k-points) and 26 s (1,352 k-points) on 16 vCPUs (AMD EPYC).", "r²SCAN single point (10 atoms, 294 k-points): 38 s on 4 vCPUs (AMD EPYC).", "Together these used 13 vCPU-minutes."]}}